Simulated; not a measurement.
{"formula": "K2CrWN4", "space_group": "P1", "property": "magnetic ground state among collinear orders", "method": {"name": "r²SCAN", "program": "dft", "known_error": "On insulators without a U in our tests, it told rightly whether a magnet has a net moment or is an antiferromagnet in 124 of 135, missed measured ordered moments by 0.4 μB on average, and gave an order to 9 of 22 that really have none. Its competing phases and elements may have used any of our builds. Put on one zero, their energies agreed within 0.13 meV per atom in nine of ten, but about one magnetic run in fifty ended in another state."}, "notes": ["The moments are spins alone, and a site's is that within a sphere whose radius is about 0.4 of its atom's shortest bond.", "A label such as N2 counts that element's sites, in the structure's order.", "The values with spin–orbit coupling rest on a further run, with no atom moved and the spins started along c. All the others leave it out."], "caution": "Some of these results are doubtful; see the notes after them.", "values": {"magnetic_order": "antiferromagnetic", "kind_of_order_is_decided_in_this_method": true, "net_moment_μB_per_formula_unit": 0.0, "site_moments_μB": {"Cr": [1.35, -1.35], "W": [0.04, -0.04], "N2": [0.04, -0.04], "N1": [0.04, -0.04], "N4": [0.04, -0.04]}, "with_spin_orbit": {"sizes_of_spin_moments_μB": {"Cr": 1.35}}, "without_it_on_the_same_k_points": {"sizes_of_spin_moments_μB": {"Cr": 1.35}}, "list_of_orders": [{"order": "the ground state's order (spins opposed in half of the Cr–Cr pairs at 5.72 Å and half at 5.76 Å)", "energy_meV_per_magnetic_atom": -17.8}, {"order": "spins opposed in all of the Cr–Cr pairs at 5.72 Å and half at 5.76 Å", "energy_meV_per_magnetic_atom": -14.3}, {"order": "spins opposed in none of the Cr–Cr pairs at 5.72 Å and all at 5.76 Å", "energy_meV_per_magnetic_atom": -5.1}, {"order": "parallel spins", "energy_meV_per_magnetic_atom": 0}]}, "structure": {"cell": {"a": 5.712, "b": 5.716, "c": 5.74, "alpha": 119.31, "beta": 119.82, "gamma": 90.05}, "sites": [["K", "1a", 0, 0, 0], ["K", "1a", 0.2501, 0.757, 0.4997], ["Cr", "1a", 0.5013, 0.5023, 0.9996], ["W", "1a", 0.7518, 0.2548, 0.5005], ["N", "1a", 0.1316, 0.4621, 0.7332], ["N", "1a", 0.5231, 0.378, 0.245], ["N", "1a", 0.6458, 0.2988, 0.7742], ["N", "1a", 0.7079, 0.8739, 0.2484]], "relaxed_in": "r²SCAN", "starting_structure": "a calculated one from the Open Quantum Materials Database"}, "ground_state": {"method": "r²SCAN", "program": "dft", "energy_above_hull_meV_per_atom": 36}, "notes_on_the_results": {"notes": ["By their coarse meshes of k-points, the list's energies can be several meV off.", "The crystal's relaxation began in space group I-4 with 8 atoms in the primitive cell, and didn't keep that symmetry.", "Spins are opposed in half of the Cr–Cr pairs at 5.71 Å and in none at 5.74 Å. The spins form alternating (010) layers, 4.7 Å apart.", "This is the lowest state found from nine collinear starts. The list's distances and energies, per Cr, are from rougher runs with fewer k-points, on the structure relaxed from parallel spins. With the two compared states relaxed and with the full k-points, this state lies 21 meV per Cr below parallel spins. The list leaves out the state without moments, which lies at +579. In the list, the state at 0 is a metal.", "Without a U, the gap in r²SCAN of a compound with moments on an open d shell can be several times too narrow."]}}